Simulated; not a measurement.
{"formula": "CaZnAsCl", "space_group": "R-3m", "property": "electric field gradients and quadrupole couplings", "method": {"name": "r²SCAN+rVV10", "program": "dft", "known_error": "In our tests on 74 crystals, 83 quadrupole couplings of various elements lay typically 10% from the measured ones, and within 25% four times in five, though small ones can be far off."}, "notes": ["The gradients are for atoms at rest. Vzz is the tensor's principal value of largest size. A coupling is the size of eQVzz/h, for the isotope's tabulated quadrupole moment Q (Stone, IAEA, INDC(NDS)-0833, 2021).", "The remaining notes are on the crystal's structure and ground state.", "The gap in r²SCAN+rVV10 is typically 20 to 30% too narrow, by our tests."], "values": {"sites": {"Ca": {"Vzz_1e21_V_per_m2": 0.78, "asymmetry": 0.0, "isotope": "43Ca", "quadrupole_coupling_size_MHz": 0.772, "highest_NQR_line_MHz": 0.165}, "Zn": {"Vzz_1e21_V_per_m2": 0.94, "asymmetry": 0.0, "isotope": "67Zn", "quadrupole_coupling_size_MHz": 2.79, "highest_NQR_line_MHz": 0.836}, "As": {"Vzz_1e21_V_per_m2": -1.61, "asymmetry": 0.0, "isotope": "75As", "quadrupole_coupling_size_MHz": 12.1, "highest_NQR_line_MHz": 6.05}, "Cl": {"Vzz_1e21_V_per_m2": -1.79, "asymmetry": 0.0, "Vzz_axis": "along c", "isotope": "35Cl", "quadrupole_coupling_size_MHz": 3.54, "highest_NQR_line_MHz": 1.77}}}, "structure": {"cell": {"a": 4.122, "c": 37.528}, "sites": [["Ca", "6c", 0, 0, 0.0934], ["Zn", "6c", 0, 0, 0.3093], ["As", "6c", 0, 0, 0.3781], ["Cl", "6c", 0, 0, 0.2038]], "relaxed_in": "r²SCAN+rVV10", "starting_structure": "a calculated one from the Alexandria database"}, "ground_state": {"method": "r²SCAN+rVV10", "program": "dft", "energy_above_hull_meV_per_atom": 17, "magnetic_order": "none"}, "notes_on_the_results": {"notes": ["By Löwdin's projections, Cl's p orbital along the axis of Vzz holds 1.86 electrons, and the two across it 1.83 each on average. These counts move charge from anions to cations, so they compare only between sites with like neighbours, and to about 0.03 electron. In our tests an imbalance of under 0.2 electron followed the gradient poorly."]}, "run_times": {"this_property": ["r²SCAN+rVV10 single point with electric field gradients (8 atoms, 256 k-points): 16 s on 4 vCPUs (AMD EPYC).", "r²SCAN+rVV10 single point (8 atoms, 256 k-points): 10 s on 4 vCPUs (AMD EPYC).", "Together these used 1.7 vCPU-minutes."]}}